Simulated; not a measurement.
{"material": "amorphous Sc₀.₉Zn₀.₁O₁.₄₅ on GaN", "family": "amorphous insulators on GaN and silicon carbide", "design": {"channel": "GaN", "host": "Sc", "guest": "Zn", "share": 0.1, "nitrogen": 0}, "what": "one periodic stack of amorphous Sc₀.₉Zn₀.₁O₁.₄₅ and GaN(0001), with two interfaces", "formula": "Ga120Sc42Zn5H18N120O77", "method": "Quenched from the melt with the learned potential PET-MAD, and partly relaxed in r²SCAN with the channel's inner planes held. The barriers use this stack's line-up, HSE06 edges for the channel, and dielectric-dependent PBE0 edges for the vibrating glass. The channel is two mirrored halves, whose backs are capped with hydrogen and face each other across a gap.", "check_against_measurements": {"summary": "Barriers for holes were compared with 18 photoemission values from three groups, mostly of simple oxides on GaN. A change of insulator within one group's values was 0.63 eV off, against 1.03 eV for predicting no change, but among the metal oxides alone it was hardly better than predicting no change. Barriers for electrons failed the same check (1.6 eV off, no better than no change), and oxynitrides, the interface's own dipole and the other properties are unchecked.", "properties": {"barrier for holes": {"bar": "missed, with an error in a change of 0.63 eV, where 0.5 was allowed and predicting no change gives 1.03", "least_change_taken_as_resolved": "0.65 eV"}}, "failed": {"barrier for electrons": "an error in a change of 1.63 eV, against a bar of 0.50 and 1.60 for predicting no change"}}, "known_limit": "Against 12 measured cases on GaN and SiC, ten of this method's conduction edges were within about 0.8 eV, as often high as low. MgO's was about 3 eV too low, and that of an oxide of Al and Ti 1.5 eV too high. So a change in the barrier for electrons between insulators was no better than predicting none.", "caveats": ["By our own rule, a cell is partly crystallised if its cations' strongest Bragg peak is over half a perfect crystal's. Glassy ones have 0.15 to 0.4 of it, and some lie between.", "The hybrid's gaps of these glasses can miss those of real films by about 2 eV either way. Silica's is 9.9 eV against a measured 8.9 (Afanas'ev and Stesmans, 2000), and MgO's barriers on GaN are 2.3 eV for holes and 0.1 for electrons, against a measured 1.2 and 2.8 (Supardan and colleagues, 2019)."], "quench_ps": 13.8, "partly_crystallised": false, "strongest_bragg_peak_of_the_cations": 0.267, "barriers_ev": {"electrons": 2.019, "holes": 0.595}, "r2scan_gap_at_one_k_point_ev": 2.333, "largest_force_left_ev_angstrom": 0.055, "structure_from_learned_potential": {"lattice_angstrom": [[9.567, 5.524, 0.0], [-9.567, 5.524, 0.0], [0.0, 0.0, 46.646]], "sites_fractional": [["Ga", 0.0099, 0.505, 0.6029], ["Ga", 0.1725, 0.835, 0.6049], ["Ga", 0.0021, 0.0011, 0.6019], ["Ga", 0.168, 0.3351, 0.5938], ["Ga", 0.3351, 0.6748, 0.6], ["Ga", 0.3409, 0.1731, 0.605], ["Ga", 0.4996, 0.5023, 0.5999], ["Ga", 0.6704, 0.8391, 0.6011], ["Ga", 0.5058, 0.0033, 0.6055], ["Ga", 0.6631, 0.3316, 0.6033], ["Ga", 0.8364, 0.6683, 0.5945], ["Ga", 0.8362, 0.1691, 0.6008], ["N", 0.1672, 0.6715, 0.5872], ["N", 0.3369, 0.0039, 0.5902], ["N", 0.1705, 0.1677, 0.5885], ["N", 0.3337, 0.5046, 0.5867], ["N", 0.5053, 0.8393, 0.5874], ["N", 0.5004, 0.3364, 0.5875], ["N", 0.6691, 0.6697, 0.5873], ["N", 0.8379, 0.0025, 0.5873], ["N", 0.6704, 0.1704, 0.5883], ["N", 0.8366, 0.4992, 0.5896], ["N", 0.0054, 0.8356, 0.5882], ["N", 0.0018, 0.337, 0.5867], ["Ga", 0.1664, 0.6678, 0.5459], ["Ga", 0.3346, 0.0005, 0.5477], ["Ga", 0.168, 0.165, 0.5455], ["Ga", 0.3347, 0.5023, 0.5445], ["Ga", 0.5011, 0.8356, 0.546], ["Ga", 0.4996, 0.3324, 0.546], ["Ga", 0.6659, 0.6675, 0.5449], ["Ga", 0.8339, 0.0002, 0.5457], ["Ga", 0.666, 0.1661, 0.5465], ["Ga", 0.8333, 0.4973, 0.5459], ["Ga", 0.0033, 0.8353, 0.5455], ["Ga", 0.9984, 0.3337, 0.5448], ["N", 0.0, 0.5, 0.5321], ["N", 0.1667, 0.8333, 0.5321], ["N", 0.0, 0.0, 0.5321], ["N", 0.1667, 0.3333, 0.5321], ["N", 0.3333, 0.6667, 0.5321], ["N", 0.3333, 0.1667, 0.5321], ["N", 0.5, 0.5, 0.5321], ["N", 0.6667, 0.8333, 0.5321], ["N", 0.5, 0.0, 0.5321], ["N", 0.6667, 0.3333, 0.5321], ["N", 0.8333, 0.6667, 0.5321], ["N", 0.8333, 0.1667, 0.5321], ["Ga", 0.0, 0.5, 0.4901], ["Ga", 0.1667, 0.8333, 0.4901], ["Ga", 0.0, 0.0, 0.4901], ["Ga", 0.1667, 0.3333, 0.4901], ["Ga", 0.3333, 0.6667, 0.4901], ["Ga", 0.3333, 0.1667, 0.4901], ["Ga", 0.5, 0.5, 0.4901], ["Ga", 0.6667, 0.8333, 0.4901], ["Ga", 0.5, 0.0, 0.4901], ["Ga", 0.6667, 0.3333, 0.4901], ["Ga", 0.8333, 0.6667, 0.4901], ["Ga", 0.8333, 0.1667, 0.4901], ["N", 0.1667, 0.6667, 0.4764], ["N", 0.3333, 1.0, 0.4764], ["N", 0.1667, 0.1667, 0.4764], ["N", 0.3333, 0.5, 0.4764], ["N", 0.5, 0.8333, 0.4764], ["N", 0.5, 0.3333, 0.4764], ["N", 0.6667, 0.6667, 0.4764], ["N", 0.8333, 1.0, 0.4764], ["N", 0.6667, 0.1667, 0.4764], ["N", 0.8333, 0.5, 0.4764], ["N", 0.0, 0.8333, 0.4764], ["N", 1.0, 0.3333, 0.4764], ["Ga", 0.1667, 0.6667, 0.4345], ["Ga", 0.3333, 1.0, 0.4345], ["Ga", 0.1667, 0.1667, 0.4345], ["Ga", 0.3333, 0.5, 0.4345], ["Ga", 0.5, 0.8333, 0.4345], ["Ga", 0.5, 0.3333, 0.4345], ["Ga", 0.6667, 0.6667, 0.4345], ["Ga", 0.8333, 1.0, 0.4345], ["Ga", 0.6667, 0.1667, 0.4345], ["Ga", 0.8333, 0.5, 0.4345], ["Ga", 0.0, 0.8333, 0.4345], ["Ga", 1.0, 0.3333, 0.4345], ["N", 0.0, 0.5, 0.4207], ["N", 0.1667, 0.8333, 0.4207], ["N", 0.0, 0.0, 0.4207], ["N", 0.1667, 0.3333, 0.4207], ["N", 0.3333, 0.6667, 0.4207], ["N", 0.3333, 0.1667, 0.4207], ["N", 0.5, 0.5, 0.4207], ["N", 0.6667, 0.8333, 0.4207], ["N", 0.5, 0.0, 0.4207], ["N", 0.6667, 0.3333, 0.4207], ["N", 0.8333, 0.6667, 0.4207], ["N", 0.8333, 0.1667, 0.4207], ["Ga", 0.0, 0.5, 0.3788], ["Ga", 0.1667, 0.8333, 0.3788], ["Ga", 0.0, 0.0, 0.3788], ["Ga", 0.1667, 0.3333, 0.3788], ["Ga", 0.3333, 0.6667, 0.3788], ["Ga", 0.3333, 0.1667, 0.3788], ["Ga", 0.5, 0.5, 0.3788], ["Ga", 0.6667, 0.8333, 0.3788], ["Ga", 0.5, 0.0, 0.3788], ["Ga", 0.6667, 0.3333, 0.3788], ["Ga", 0.8333, 0.6667, 0.3788], ["Ga", 0.8333, 0.1667, 0.3788], ["N", 0.1667, 0.6667, 0.3651], ["N", 0.3333, 1.0, 0.3651], ["N", 0.1667, 0.1667, 0.3651], ["N", 0.3333, 0.5, 0.3651], ["N", 0.5, 0.8333, 0.3651], ["N", 0.5, 0.3333, 0.3651], ["N", 0.6667, 0.6667, 0.3651], ["N", 0.8333, 1.0, 0.3651], ["N", 0.6667, 0.1667, 0.3651], ["N", 0.8333, 0.5, 0.3651], ["N", 0.0, 0.8333, 0.3651], ["N", 1.0, 0.3333, 0.3651], ["H", 0.3333, 1.0, 0.3432], ["H", 0.1667, 0.1667, 0.3432], ["H", 0.3333, 0.5, 0.3432], ["H", 0.5, 0.8333, 0.3432], ["H", 0.6667, 0.6667, 0.3432], ["H", 0.6667, 0.1667, 0.3432], ["H", 0.8333, 0.5, 0.3432], ["H", 0.0, 0.8333, 0.3432], ["H", 1.0, 0.3333, 0.3432], ["Ga", 0.0, 0.4992, 0.0016], ["Ga", 0.165, 0.833, 0.0008], ["Ga", 0.9989, 0.9993, 0.0], ["Ga", 0.1669, 0.3306, 0.002], ["Ga", 0.3291, 0.6657, 0.9981], ["Ga", 0.3329, 0.164, 0.0013], ["Ga", 0.5004, 0.5003, 0.9992], ["Ga", 0.6631, 0.83, 0.9986], ["Ga", 0.4978, 0.9973, 0.0001], ["Ga", 0.6653, 0.3321, 0.001], ["Ga", 0.8318, 0.6666, 0.9998], ["Ga", 0.8311, 0.1643, 0.0012], ["N", 0.1655, 0.6664, 0.014], ["N", 0.3331, 0.9979, 0.0145], ["N", 0.1658, 0.1628, 0.0146], ["N", 0.3341, 0.5016, 0.013], ["N", 0.4981, 0.8306, 0.013], ["N", 0.499, 0.3333, 0.014], ["N", 0.666, 0.6669, 0.0134], ["N", 0.8299, 0.9965, 0.0133], ["N", 0.6645, 0.1648, 0.014], ["N", 0.832, 0.5, 0.0138], ["N", 0.9973, 0.8321, 0.014], ["N", 0.9979, 0.331, 0.0146], ["Ga", 0.1673, 0.667, 0.0557], ["Ga", 0.3336, 0.9998, 0.056], ["Ga", 0.1664, 0.1657, 0.0561], ["Ga", 0.3342, 0.5011, 0.0552], ["Ga", 0.4998, 0.8328, 0.0551], ["Ga", 0.5, 0.3337, 0.0557], ["Ga", 0.6667, 0.6671, 0.0553], ["Ga", 0.8327, 0.999, 0.0554], ["Ga", 0.6662, 0.1663, 0.0558], ["Ga", 0.8332, 0.5004, 0.0557], ["Ga", 0.9996, 0.8332, 0.0556], ["Ga", 0.9996, 0.333, 0.0561], ["N", 0.0, 0.5, 0.0694], ["N", 0.1667, 0.8333, 0.0694], ["N", 0.0, 0.0, 0.0694], ["N", 0.1667, 0.3333, 0.0694], ["N", 0.3333, 0.6667, 0.0694], ["N", 0.3333, 0.1667, 0.0694], ["N", 0.5, 0.5, 0.0694], ["N", 0.6667, 0.8333, 0.0694], ["N", 0.5, 0.0, 0.0694], ["N", 0.6667, 0.3333, 0.0694], ["N", 0.8333, 0.6667, 0.0694], ["N", 0.8333, 0.1667, 0.0694], ["Ga", 0.0, 0.5, 0.1114], ["Ga", 0.1667, 0.8333, 0.1114], ["Ga", 0.0, 0.0, 0.1114], ["Ga", 0.1667, 0.3333, 0.1114], ["Ga", 0.3333, 0.6667, 0.1114], ["Ga", 0.3333, 0.1667, 0.1114], ["Ga", 0.5, 0.5, 0.1114], ["Ga", 0.6667, 0.8333, 0.1114], ["Ga", 0.5, 0.0, 0.1114], ["Ga", 0.6667, 0.3333, 0.1114], ["Ga", 0.8333, 0.6667, 0.1114], ["Ga", 0.8333, 0.1667, 0.1114], ["N", 0.1667, 0.6667, 0.1251], ["N", 0.3333, 1.0, 0.1251], ["N", 0.1667, 0.1667, 0.1251], ["N", 0.3333, 0.5, 0.1251], ["N", 0.5, 0.8333, 0.1251], ["N", 0.5, 0.3333, 0.1251], ["N", 0.6667, 0.6667, 0.1251], ["N", 0.8333, 1.0, 0.1251], ["N", 0.6667, 0.1667, 0.1251], ["N", 0.8333, 0.5, 0.1251], ["N", 0.0, 0.8333, 0.1251], ["N", 1.0, 0.3333, 0.1251], ["Ga", 0.1667, 0.6667, 0.167], ["Ga", 0.3333, 1.0, 0.167], ["Ga", 0.1667, 0.1667, 0.167], ["Ga", 0.3333, 0.5, 0.167], ["Ga", 0.5, 0.8333, 0.167], ["Ga", 0.5, 0.3333, 0.167], ["Ga", 0.6667, 0.6667, 0.167], ["Ga", 0.8333, 1.0, 0.167], ["Ga", 0.6667, 0.1667, 0.167], ["Ga", 0.8333, 0.5, 0.167], ["Ga", 0.0, 0.8333, 0.167], ["Ga", 1.0, 0.3333, 0.167], ["N", 0.0, 0.5, 0.1808], ["N", 0.1667, 0.8333, 0.1808], ["N", 0.0, 0.0, 0.1808], ["N", 0.1667, 0.3333, 0.1808], ["N", 0.3333, 0.6667, 0.1808], ["N", 0.3333, 0.1667, 0.1808], ["N", 0.5, 0.5, 0.1808], ["N", 0.6667, 0.8333, 0.1808], ["N", 0.5, 0.0, 0.1808], ["N", 0.6667, 0.3333, 0.1808], ["N", 0.8333, 0.6667, 0.1808], ["N", 0.8333, 0.1667, 0.1808], ["Ga", 0.0, 0.5, 0.2227], ["Ga", 0.1667, 0.8333, 0.2227], ["Ga", 0.0, 0.0, 0.2227], ["Ga", 0.1667, 0.3333, 0.2227], ["Ga", 0.3333, 0.6667, 0.2227], ["Ga", 0.3333, 0.1667, 0.2227], ["Ga", 0.5, 0.5, 0.2227], ["Ga", 0.6667, 0.8333, 0.2227], ["Ga", 0.5, 0.0, 0.2227], ["Ga", 0.6667, 0.3333, 0.2227], ["Ga", 0.8333, 0.6667, 0.2227], ["Ga", 0.8333, 0.1667, 0.2227], ["N", 0.1667, 0.6667, 0.2364], ["N", 0.3333, 1.0, 0.2364], ["N", 0.1667, 0.1667, 0.2364], ["N", 0.3333, 0.5, 0.2364], ["N", 0.5, 0.8333, 0.2364], ["N", 0.5, 0.3333, 0.2364], ["N", 0.6667, 0.6667, 0.2364], ["N", 0.8333, 1.0, 0.2364], ["N", 0.6667, 0.1667, 0.2364], ["N", 0.8333, 0.5, 0.2364], ["N", 0.0, 0.8333, 0.2364], ["N", 1.0, 0.3333, 0.2364], ["H", 0.3333, 1.0, 0.2583], ["H", 0.1667, 0.1667, 0.2583], ["H", 0.3333, 0.5, 0.2583], ["H", 0.5, 0.8333, 0.2583], ["H", 0.6667, 0.6667, 0.2583], ["H", 0.6667, 0.1667, 0.2583], ["H", 0.8333, 0.5, 0.2583], ["H", 0.0, 0.8333, 0.2583], ["H", 1.0, 0.3333, 0.2583], ["O", 0.9975, 0.0966, 0.745], ["O", 0.6564, 0.8224, 0.9579], ["O", 0.7849, 0.2291, 0.6907], ["O", 0.7771, 0.8549, 0.8151], ["Sc", 0.3282, 0.4596, 0.8921], ["O", 0.0648, 0.3717, 0.8067], ["Sc", 0.8002, 0.5521, 0.7744], ["Sc", 0.9688, 0.3372, 0.6691], ["O", 0.1852, 0.7065, 0.8454], ["O", 0.6376, 0.2148, 0.8596], ["O", 0.8341, 0.3351, 0.9141], ["O", 0.876, 0.1757, 0.6392], ["O", 0.8408, 0.8474, 0.913], ["O", 0.9185, 0.1209, 0.8552], ["Sc", 0.9994, 0.0108, 0.8801], ["O", 0.4937, 0.1618, 0.9133], ["Sc", 0.2595, 0.9612, 0.7228], ["Sc", 0.261, 0.5105, 0.787], ["O", 0.6315, 0.3277, 0.6415], ["O", 0.0027, 0.9884, 0.6412], ["O", 0.5429, 0.9211, 0.8468], ["O", 0.0266, 0.2126, 0.6914], ["O", 0.1436, 0.462, 0.9116], ["Sc", 0.7466, 0.4075, 0.8768], ["Sc", 0.3386, 0.18, 0.8803], ["O", 0.1298, 0.9114, 0.7596], ["O", 0.7128, 0.5245, 0.8501], ["Sc", 0.6222, 0.7242, 0.785], ["Sc", 0.1704, 0.1881, 0.7175], ["Sc", 0.2957, 0.1021, 0.7897], ["O", 0.2321, 0.4826, 0.7448], ["O", 0.9395, 0.5728, 0.7445], ["O", 0.4885, 0.5184, 0.6387], ["Sc", 0.4992, 0.6851, 0.6596], ["O", 0.1574, 0.0249, 0.6984], ["O", 0.5273, 0.5036, 0.9601], ["Sc", 0.1252, 0.5952, 0.7337], ["O", 0.999, 0.4901, 0.9619], ["O", 0.4578, 0.0962, 0.7082], ["Sc", 0.4944, 0.2794, 0.7271], ["Sc", 0.503, 0.4226, 0.8257], ["O", 0.8238, 0.1584, 0.9609], ["O", 0.648, 0.0003, 0.913], ["O", 0.3286, 0.9395, 0.7989], ["O", 0.3235, 0.6849, 0.959], ["O", 0.3199, 0.3797, 0.8066], ["O", 0.67, 0.3307, 0.9609], ["O", 0.3707, 0.3484, 0.7043], ["Sc", 0.3271, 0.9907, 0.9378], ["O", 0.4378, 0.6908, 0.8029], ["O", 0.3417, 0.8484, 0.9095], ["O", 0.5421, 0.6921, 0.7447], ["O", 0.7697, 0.942, 0.7006], ["Sc", 0.0199, 0.5347, 0.8217], ["O", 0.1505, 0.3098, 0.9635], ["Sc", 0.0112, 0.3279, 0.9412], ["O", 0.8369, 0.6682, 0.9594], ["Sc", 0.4808, 0.8072, 0.9322], ["Sc", 0.8498, 0.5065, 0.9378], ["O", 0.1693, 0.1381, 0.8604], ["O", 0.807, 0.7682, 0.7579], ["Zn", 0.1783, 0.0054, 0.6577], ["Sc", 0.14, 0.2493, 0.8282], ["O", 0.6648, 0.3905, 0.7502], ["O", 0.1637, 0.8515, 0.9617], ["O", 0.7362, 0.1189, 0.8029], ["Sc", 0.5002, 0.3811, 0.6651], ["O", 0.6491, 0.5746, 0.7993], ["Zn", 0.1695, 0.1687, 0.9412], ["O", 0.3366, 0.625, 0.689], ["O", 0.5343, 0.0234, 0.6437], ["O", 0.1606, 0.9918, 0.9109], ["O", 0.4299, 0.3803, 0.8655], ["O", 0.9927, 0.9973, 0.9601], ["O", 0.9548, 0.6853, 0.8065], ["O", 0.6812, 0.4883, 0.914], ["O", 0.1668, 0.6311, 0.7852], ["O", 0.3379, 0.1902, 0.6446], ["O", 0.3452, 0.697, 0.6384], ["Sc", 0.6589, 0.6571, 0.9308], ["O", 0.6319, 0.3641, 0.6941], ["Sc", 0.998, 0.3237, 0.8789], ["Sc", 0.6664, 0.1665, 0.9367], ["O", 0.9271, 0.4372, 0.8591], ["Sc", 0.6555, 0.2364, 0.8166], ["Sc", 0.8506, 0.0044, 0.6599], ["O", 0.0477, 0.5023, 0.6411], ["Sc", 0.0017, 0.8343, 0.936], ["O", 0.0231, 0.4948, 0.6977], ["Sc", 0.9814, 0.9512, 0.7718], ["Sc", 0.1574, 0.8178, 0.8766], ["Sc", 0.8233, 0.9959, 0.935], ["Sc", 0.5944, 0.1688, 0.6724], ["O", 0.1804, 0.3935, 0.8609], ["O", 0.985, 0.8328, 0.8625], ["O", 0.0219, 0.6756, 0.9147], ["Sc", 0.1949, 0.6745, 0.6682], ["O", 0.1683, 0.8284, 0.6446], ["O", 0.4903, 0.6478, 0.9104], ["Zn", 0.1381, 0.7886, 0.7867], ["O", 0.3397, 0.1636, 0.9616], ["Zn", 0.1663, 0.6354, 0.932], ["Zn", 0.897, 0.2836, 0.7837], ["Sc", 0.5094, 0.019, 0.8794], ["Sc", 0.3975, 0.5424, 0.7178], ["Sc", 0.8685, 0.1359, 0.7204], ["O", 0.8222, 0.4086, 0.8013], ["O", 0.584, 0.6187, 0.6919], ["Sc", 0.7099, 0.7597, 0.7201], ["O", 0.6818, 0.8421, 0.6408], ["O", 0.2134, 0.7707, 0.7102], ["Sc", 0.4996, 0.3346, 0.9381], ["O", 0.8586, 0.2763, 0.7448], ["O", 0.1118, 0.0806, 0.8023], ["O", 0.3122, 0.1663, 0.7486], ["O", 0.3234, 0.2991, 0.915], ["O", 0.3316, 0.999, 0.8649], ["Sc", 0.8125, 0.3992, 0.7199], ["Sc", 0.7435, 0.0009, 0.8328], ["Sc", 0.3649, 0.8101, 0.822], ["O", 0.4819, 0.2445, 0.8096], ["O", 0.4966, 0.9995, 0.9601], ["O", 0.9836, 0.1599, 0.9124], ["Sc", 0.8339, 0.7131, 0.8338]]}, "structure_after_r2scan": {"lattice_angstrom": [[9.567, 5.524, 0.0], [-9.567, 5.524, 0.0], [0.0, 0.0, 46.646]], "sites_fractional": [["Ga", 0.0082, 0.5024, 0.6033], ["Ga", 0.1707, 0.8328, 0.6049], ["Ga", 0.0002, 0.9994, 0.602], ["Ga", 0.1668, 0.3343, 0.5945], ["Ga", 0.3338, 0.6734, 0.6002], ["Ga", 0.3394, 0.1715, 0.6053], ["Ga", 0.4979, 0.5004, 0.6], ["Ga", 0.6687, 0.8373, 0.6015], ["Ga", 0.5035, 0.0019, 0.6051], ["Ga", 0.6612, 0.3308, 0.6039], ["Ga", 0.8356, 0.6675, 0.5951], ["Ga", 0.834, 0.1667, 0.601], ["N", 0.1656, 0.6693, 0.5873], ["N", 0.3349, 0.0024, 0.59], ["N", 0.1693, 0.1669, 0.5886], ["N", 0.3323, 0.5035, 0.5866], ["N", 0.5041, 0.838, 0.5874], ["N", 0.4988, 0.3349, 0.5876], ["N", 0.668, 0.6681, 0.5874], ["N", 0.8359, 0.0004, 0.5872], ["N", 0.669, 0.1699, 0.5884], ["N", 0.8354, 0.4982, 0.5897], ["N", 0.0043, 0.8344, 0.5881], ["N", 0.0002, 0.335, 0.5868], ["Ga", 0.1662, 0.6676, 0.5462], ["Ga", 0.3342, 0.0003, 0.5477], ["Ga", 0.1679, 0.1651, 0.5459], ["Ga", 0.3342, 0.502, 0.5448], ["Ga", 0.501, 0.8355, 0.5462], ["Ga", 0.4994, 0.3322, 0.5463], ["Ga", 0.6658, 0.6675, 0.5452], ["Ga", 0.8335, 0.0, 0.5459], ["Ga", 0.6658, 0.1663, 0.5468], ["Ga", 0.8331, 0.4972, 0.5463], ["Ga", 0.003, 0.835, 0.5458], ["Ga", 0.9983, 0.3335, 0.5451], ["N", 0.0, 0.5, 0.5321], ["N", 0.1667, 0.8333, 0.5321], ["N", 0.0, 0.0, 0.5321], ["N", 0.1667, 0.3333, 0.5321], ["N", 0.3333, 0.6667, 0.5321], ["N", 0.3333, 0.1667, 0.5321], ["N", 0.5, 0.5, 0.5321], ["N", 0.6667, 0.8333, 0.5321], ["N", 0.5, 0.0, 0.5321], ["N", 0.6667, 0.3333, 0.5321], ["N", 0.8333, 0.6667, 0.5321], ["N", 0.8333, 0.1667, 0.5321], ["Ga", 0.0, 0.5, 0.4901], ["Ga", 0.1667, 0.8333, 0.4901], ["Ga", 0.0, 0.0, 0.4901], ["Ga", 0.1667, 0.3333, 0.4901], ["Ga", 0.3333, 0.6667, 0.4901], ["Ga", 0.3333, 0.1667, 0.4901], ["Ga", 0.5, 0.5, 0.4901], ["Ga", 0.6667, 0.8333, 0.4901], ["Ga", 0.5, 0.0, 0.4901], ["Ga", 0.6667, 0.3333, 0.4901], ["Ga", 0.8333, 0.6667, 0.4901], ["Ga", 0.8333, 0.1667, 0.4901], ["N", 0.1667, 0.6667, 0.4764], ["N", 0.3333, 1.0, 0.4764], ["N", 0.1667, 0.1667, 0.4764], ["N", 0.3333, 0.5, 0.4764], ["N", 0.5, 0.8333, 0.4764], ["N", 0.5, 0.3333, 0.4764], ["N", 0.6667, 0.6667, 0.4764], ["N", 0.8333, 1.0, 0.4764], ["N", 0.6667, 0.1667, 0.4764], ["N", 0.8333, 0.5, 0.4764], ["N", 0.0, 0.8333, 0.4764], ["N", 1.0, 0.3333, 0.4764], ["Ga", 0.1667, 0.6667, 0.4345], ["Ga", 0.3333, 1.0, 0.4345], ["Ga", 0.1667, 0.1667, 0.4345], ["Ga", 0.3333, 0.5, 0.4345], ["Ga", 0.5, 0.8333, 0.4345], ["Ga", 0.5, 0.3333, 0.4345], ["Ga", 0.6667, 0.6667, 0.4345], ["Ga", 0.8333, 1.0, 0.4345], ["Ga", 0.6667, 0.1667, 0.4345], ["Ga", 0.8333, 0.5, 0.4345], ["Ga", 0.0, 0.8333, 0.4345], ["Ga", 1.0, 0.3333, 0.4345], ["N", 0.0, 0.5, 0.4207], ["N", 0.1667, 0.8333, 0.4207], ["N", 0.0, 0.0, 0.4207], ["N", 0.1667, 0.3333, 0.4207], ["N", 0.3333, 0.6667, 0.4207], ["N", 0.3333, 0.1667, 0.4207], ["N", 0.5, 0.5, 0.4207], ["N", 0.6667, 0.8333, 0.4207], ["N", 0.5, 0.0, 0.4207], ["N", 0.6667, 0.3333, 0.4207], ["N", 0.8333, 0.6667, 0.4207], ["N", 0.8333, 0.1667, 0.4207], ["Ga", 0.0, 0.5, 0.3788], ["Ga", 0.1667, 0.8333, 0.3788], ["Ga", 0.0, 0.0, 0.3788], ["Ga", 0.1667, 0.3333, 0.3788], ["Ga", 0.3333, 0.6667, 0.3788], ["Ga", 0.3333, 0.1667, 0.3788], ["Ga", 0.5, 0.5, 0.3788], ["Ga", 0.6667, 0.8333, 0.3788], ["Ga", 0.5, 0.0, 0.3788], ["Ga", 0.6667, 0.3333, 0.3788], ["Ga", 0.8333, 0.6667, 0.3788], ["Ga", 0.8333, 0.1667, 0.3788], ["N", 0.1667, 0.6667, 0.3651], ["N", 0.3333, 1.0, 0.3651], ["N", 0.1667, 0.1667, 0.3651], ["N", 0.3333, 0.5, 0.3651], ["N", 0.5, 0.8333, 0.3651], ["N", 0.5, 0.3333, 0.3651], ["N", 0.6667, 0.6667, 0.3651], ["N", 0.8333, 1.0, 0.3651], ["N", 0.6667, 0.1667, 0.3651], ["N", 0.8333, 0.5, 0.3651], ["N", 0.0, 0.8333, 0.3651], ["N", 1.0, 0.3333, 0.3651], ["H", 0.3333, 1.0, 0.3432], ["H", 0.1667, 0.1667, 0.3432], ["H", 0.3333, 0.5, 0.3432], ["H", 0.5, 0.8333, 0.3432], ["H", 0.6667, 0.6667, 0.3432], ["H", 0.6667, 0.1667, 0.3432], ["H", 0.8333, 0.5, 0.3432], ["H", 0.0, 0.8333, 0.3432], ["H", 1.0, 0.3333, 0.3432], ["Ga", 0.9994, 0.4983, 0.0012], ["Ga", 0.1642, 0.8322, 0.0006], ["Ga", 0.9984, 0.9985, 0.9998], ["Ga", 0.1664, 0.3298, 0.0016], ["Ga", 0.3284, 0.6651, 0.998], ["Ga", 0.3324, 0.1632, 0.0011], ["Ga", 0.5001, 0.4994, 0.9989], ["Ga", 0.6622, 0.8288, 0.9985], ["Ga", 0.4972, 0.9964, 0.9999], ["Ga", 0.6647, 0.3312, 0.0006], ["Ga", 0.8313, 0.6656, 0.9995], ["Ga", 0.8305, 0.1636, 0.0009], ["N", 0.1647, 0.6657, 0.0138], ["N", 0.3325, 0.9971, 0.0143], ["N", 0.1654, 0.1621, 0.0144], ["N", 0.3336, 0.5008, 0.0128], ["N", 0.4976, 0.8298, 0.0129], ["N", 0.4987, 0.3325, 0.0138], ["N", 0.6658, 0.6661, 0.0132], ["N", 0.8295, 0.9958, 0.0131], ["N", 0.664, 0.1641, 0.0138], ["N", 0.8316, 0.4992, 0.0135], ["N", 0.9968, 0.8315, 0.0138], ["N", 0.9976, 0.3304, 0.0143], ["Ga", 0.1671, 0.6669, 0.0555], ["Ga", 0.3335, 0.9996, 0.0558], ["Ga", 0.1664, 0.1656, 0.0559], ["Ga", 0.3341, 0.501, 0.055], ["Ga", 0.4998, 0.8327, 0.055], ["Ga", 0.4998, 0.3336, 0.0555], ["Ga", 0.6667, 0.6669, 0.0552], ["Ga", 0.8326, 0.9989, 0.0552], ["Ga", 0.666, 0.1662, 0.0556], ["Ga", 0.8331, 0.5003, 0.0555], ["Ga", 0.9995, 0.8331, 0.0555], ["Ga", 0.9995, 0.3329, 0.0559], ["N", 0.0, 0.5, 0.0694], ["N", 0.1667, 0.8333, 0.0694], ["N", 0.0, 0.0, 0.0694], ["N", 0.1667, 0.3333, 0.0694], ["N", 0.3333, 0.6667, 0.0694], ["N", 0.3333, 0.1667, 0.0694], ["N", 0.5, 0.5, 0.0694], ["N", 0.6667, 0.8333, 0.0694], ["N", 0.5, 0.0, 0.0694], ["N", 0.6667, 0.3333, 0.0694], ["N", 0.8333, 0.6667, 0.0694], ["N", 0.8333, 0.1667, 0.0694], ["Ga", 0.0, 0.5, 0.1114], ["Ga", 0.1667, 0.8333, 0.1114], ["Ga", 0.0, 0.0, 0.1114], ["Ga", 0.1667, 0.3333, 0.1114], ["Ga", 0.3333, 0.6667, 0.1114], ["Ga", 0.3333, 0.1667, 0.1114], ["Ga", 0.5, 0.5, 0.1114], ["Ga", 0.6667, 0.8333, 0.1114], ["Ga", 0.5, 0.0, 0.1114], ["Ga", 0.6667, 0.3333, 0.1114], ["Ga", 0.8333, 0.6667, 0.1114], ["Ga", 0.8333, 0.1667, 0.1114], ["N", 0.1667, 0.6667, 0.1251], ["N", 0.3333, 1.0, 0.1251], ["N", 0.1667, 0.1667, 0.1251], ["N", 0.3333, 0.5, 0.1251], ["N", 0.5, 0.8333, 0.1251], ["N", 0.5, 0.3333, 0.1251], ["N", 0.6667, 0.6667, 0.1251], ["N", 0.8333, 1.0, 0.1251], ["N", 0.6667, 0.1667, 0.1251], ["N", 0.8333, 0.5, 0.1251], ["N", 0.0, 0.8333, 0.1251], ["N", 1.0, 0.3333, 0.1251], ["Ga", 0.1667, 0.6667, 0.167], ["Ga", 0.3333, 1.0, 0.167], ["Ga", 0.1667, 0.1667, 0.167], ["Ga", 0.3333, 0.5, 0.167], ["Ga", 0.5, 0.8333, 0.167], ["Ga", 0.5, 0.3333, 0.167], ["Ga", 0.6667, 0.6667, 0.167], ["Ga", 0.8333, 1.0, 0.167], ["Ga", 0.6667, 0.1667, 0.167], ["Ga", 0.8333, 0.5, 0.167], ["Ga", 0.0, 0.8333, 0.167], ["Ga", 1.0, 0.3333, 0.167], ["N", 0.0, 0.5, 0.1808], ["N", 0.1667, 0.8333, 0.1808], ["N", 0.0, 0.0, 0.1808], ["N", 0.1667, 0.3333, 0.1808], ["N", 0.3333, 0.6667, 0.1808], ["N", 0.3333, 0.1667, 0.1808], ["N", 0.5, 0.5, 0.1808], ["N", 0.6667, 0.8333, 0.1808], ["N", 0.5, 0.0, 0.1808], ["N", 0.6667, 0.3333, 0.1808], ["N", 0.8333, 0.6667, 0.1808], ["N", 0.8333, 0.1667, 0.1808], ["Ga", 0.0, 0.5, 0.2227], ["Ga", 0.1667, 0.8333, 0.2227], ["Ga", 0.0, 0.0, 0.2227], ["Ga", 0.1667, 0.3333, 0.2227], ["Ga", 0.3333, 0.6667, 0.2227], ["Ga", 0.3333, 0.1667, 0.2227], ["Ga", 0.5, 0.5, 0.2227], ["Ga", 0.6667, 0.8333, 0.2227], ["Ga", 0.5, 0.0, 0.2227], ["Ga", 0.6667, 0.3333, 0.2227], ["Ga", 0.8333, 0.6667, 0.2227], ["Ga", 0.8333, 0.1667, 0.2227], ["N", 0.1667, 0.6667, 0.2364], ["N", 0.3333, 1.0, 0.2364], ["N", 0.1667, 0.1667, 0.2364], ["N", 0.3333, 0.5, 0.2364], ["N", 0.5, 0.8333, 0.2364], ["N", 0.5, 0.3333, 0.2364], ["N", 0.6667, 0.6667, 0.2364], ["N", 0.8333, 1.0, 0.2364], ["N", 0.6667, 0.1667, 0.2364], ["N", 0.8333, 0.5, 0.2364], ["N", 0.0, 0.8333, 0.2364], ["N", 1.0, 0.3333, 0.2364], ["H", 0.3333, 1.0, 0.2583], ["H", 0.1667, 0.1667, 0.2583], ["H", 0.3333, 0.5, 0.2583], ["H", 0.5, 0.8333, 0.2583], ["H", 0.6667, 0.6667, 0.2583], ["H", 0.6667, 0.1667, 0.2583], ["H", 0.8333, 0.5, 0.2583], ["H", 0.0, 0.8333, 0.2583], ["H", 1.0, 0.3333, 0.2583], ["O", 0.9797, 0.0786, 0.7449], ["O", 0.6538, 0.8193, 0.9578], ["O", 0.7696, 0.2153, 0.6906], ["O", 0.7733, 0.8529, 0.8122], ["Sc", 0.3217, 0.4529, 0.892], ["O", 0.0531, 0.363, 0.807], ["Sc", 0.7856, 0.5425, 0.7741], ["Sc", 0.9561, 0.3258, 0.6698], ["O", 0.1738, 0.701, 0.8439], ["O", 0.6269, 0.2067, 0.859], ["O", 0.8296, 0.3308, 0.9138], ["O", 0.8708, 0.1682, 0.639], ["O", 0.8382, 0.8443, 0.9132], ["O", 0.9126, 0.1137, 0.8546], ["Sc", 0.993, 0.0057, 0.8798], ["O", 0.4903, 0.1578, 0.913], ["Sc", 0.2444, 0.9483, 0.7231], ["Sc", 0.2479, 0.502, 0.7869], ["O", 0.6286, 0.329, 0.6419], ["O", 0.9988, 0.9836, 0.641], ["O", 0.5379, 0.9124, 0.8471], ["O", 0.0058, 0.1912, 0.6911], ["O", 0.14, 0.4591, 0.9114], ["Sc", 0.7381, 0.3992, 0.8764], ["Sc", 0.3327, 0.1732, 0.8799], ["O", 0.1155, 0.9006, 0.7599], ["O", 0.7056, 0.5154, 0.8493], ["Sc", 0.6102, 0.7163, 0.7843], ["Sc", 0.1547, 0.1732, 0.7179], ["Sc", 0.2809, 0.0901, 0.7896], ["O", 0.2198, 0.472, 0.7445], ["O", 0.9213, 0.56, 0.7437], ["O", 0.4812, 0.5155, 0.6384], ["Sc", 0.4942, 0.6818, 0.66], ["O", 0.143, 0.0118, 0.6982], ["O", 0.5258, 0.5003, 0.9599], ["Sc", 0.1092, 0.5839, 0.7344], ["O", 0.9958, 0.4873, 0.9615], ["O", 0.442, 0.085, 0.708], ["Sc", 0.4787, 0.2661, 0.7274], ["Sc", 0.4907, 0.4131, 0.8251], ["O", 0.8215, 0.1561, 0.9607], ["O", 0.645, 0.9962, 0.9131], ["O", 0.3195, 0.93, 0.7981], ["O", 0.3209, 0.6818, 0.959], ["O", 0.3084, 0.3731, 0.8065], ["O", 0.6676, 0.3283, 0.9606], ["O", 0.3554, 0.3354, 0.7041], ["Sc", 0.3248, 0.9873, 0.9374], ["O", 0.4253, 0.6854, 0.8018], ["O", 0.3404, 0.8457, 0.9096], ["O", 0.5311, 0.6789, 0.7436], ["O", 0.7556, 0.9239, 0.7004], ["Sc", 0.0059, 0.5255, 0.8212], ["O", 0.148, 0.3066, 0.9632], ["Sc", 0.0093, 0.3254, 0.9409], ["O", 0.8356, 0.6652, 0.9592], ["Sc", 0.4784, 0.8026, 0.932], ["Sc", 0.8467, 0.503, 0.9372], ["O", 0.1633, 0.1294, 0.86], ["O", 0.793, 0.7509, 0.7573], ["Zn", 0.1753, 0.0008, 0.6579], ["Sc", 0.1288, 0.24, 0.8281], ["O", 0.649, 0.3762, 0.7508], ["O", 0.1615, 0.8485, 0.9614], ["O", 0.724, 0.1096, 0.8026], ["Sc", 0.4966, 0.385, 0.6667], ["O", 0.6369, 0.5685, 0.7996], ["Zn", 0.166, 0.1644, 0.9412], ["O", 0.3283, 0.6163, 0.6885], ["O", 0.5272, 0.021, 0.6431], ["O", 0.1572, 0.9861, 0.9103], ["O", 0.4228, 0.3735, 0.8654], ["O", 0.9909, 0.9949, 0.9599], ["O", 0.9419, 0.6765, 0.806], ["O", 0.677, 0.4843, 0.9137], ["O", 0.1465, 0.6158, 0.7832], ["O", 0.3356, 0.1856, 0.6448], ["O", 0.3413, 0.6939, 0.6385], ["Sc", 0.6565, 0.6537, 0.9305], ["O", 0.619, 0.3528, 0.6947], ["Sc", 0.9902, 0.3164, 0.8788], ["Sc", 0.6629, 0.1631, 0.9365], ["O", 0.9183, 0.4285, 0.8586], ["Sc", 0.6421, 0.2271, 0.816], ["Sc", 0.8487, 0.0001, 0.6609], ["O", 0.0423, 0.494, 0.6414], ["Sc", 0.9991, 0.8313, 0.9359], ["O", 0.0101, 0.4803, 0.6983], ["Sc", 0.9635, 0.936, 0.7729], ["Sc", 0.1466, 0.8118, 0.8757], ["Sc", 0.8194, 0.993, 0.9349], ["Sc", 0.5799, 0.1618, 0.6726], ["O", 0.172, 0.3831, 0.8611], ["O", 0.975, 0.8263, 0.8618], ["O", 0.0186, 0.6728, 0.9141], ["Sc", 0.1871, 0.6662, 0.6685], ["O", 0.163, 0.8226, 0.6443], ["O", 0.4887, 0.6441, 0.9101], ["Zn", 0.1279, 0.7791, 0.787], ["O", 0.338, 0.1606, 0.9614], ["Zn", 0.1637, 0.6336, 0.9319], ["Zn", 0.8856, 0.2751, 0.784], ["Sc", 0.504, 0.0124, 0.8795], ["Sc", 0.3829, 0.5295, 0.7176], ["Sc", 0.8499, 0.1176, 0.7209], ["O", 0.8098, 0.3994, 0.8009], ["O", 0.5717, 0.5989, 0.6909], ["Sc", 0.6986, 0.7414, 0.7195], ["O", 0.6785, 0.8376, 0.6409], ["O", 0.199, 0.7581, 0.7099], ["Sc", 0.4963, 0.3315, 0.9377], ["O", 0.8443, 0.261, 0.745], ["O", 0.099, 0.0716, 0.8021], ["O", 0.2953, 0.1532, 0.7482], ["O", 0.3179, 0.2928, 0.9148], ["O", 0.3257, 0.99, 0.8644], ["Sc", 0.7972, 0.3841, 0.7206], ["Sc", 0.7372, 0.994, 0.8322], ["Sc", 0.3593, 0.8069, 0.8225], ["O", 0.4677, 0.2342, 0.8091], ["O", 0.4944, 0.9972, 0.96], ["O", 0.9787, 0.1562, 0.9121], ["Sc", 0.8221, 0.7051, 0.8332]]}, "definitions": "The barrier for holes is the channel's valence edge less the insulator's, and that for electrons is the insulator's conduction edge less the channel's. By our own rule, the glass's valence edge passes over one filled level for every 20 anions, which in oxides usually puts it 0.2 to 0.7 eV under the highest, and with nitrogen can put it further. Its conduction edge passes over up to as many empty levels that are spread over fewer than ten atoms.", "run_times": ["r²SCAN and HSE06 on the channel's crystal (4 atoms): 11 s on 16 vCPUs (Intel Xeon).", "melt, quench and vibrations of the glass with PET-MAD, 6 runs (108 atoms): 1,256 to 1,383 s each on 4 vCPUs (Intel Xeon).", "r²SCAN relaxation of the glass in the DFT code, 6 runs (108 atoms): 131 to 794 s each on 16 vCPUs (AMD EPYC, Intel Xeon).", "levels of the glass in the DFT code, once with HSE06 and twice with dielectric-dependent PBE0, 6 runs (108 atoms): 281 to 437 s each on 16 vCPUs (AMD EPYC, Intel Xeon).", "melt and quench of the insulator on the channel with PET-MAD, 10 runs (292 atoms): 630 to 2,681 s each on 16 vCPUs (AMD EPYC, Intel Xeon).", "r²SCAN relaxation of the stack in the DFT code, 10 runs (382 atoms): 422 to 757 s each on 16 vCPUs (AMD EPYC, Intel Xeon)."]}